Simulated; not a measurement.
{"formula": "Sr3N2", "space_group": "R-3", "property": "Bader charges", "method": {"name": "r²SCAN, with Bader's analysis of the density", "program": "our DFT code", "known_error": "In our tests on over 100 crystals, our DFT code's and VASP's mean charges of an element differed by 0.01 e in the median, and by about 0.3 e at most, in perchlorates, where our DFT code's match a calculation with all the electrons."}, "notes": ["Sites are numbered by element in the order of the structure's list, and are given only where an element's atoms differ by 0.05 e or more.", "A Bader charge is not an oxidation state: in a salt it's usually smaller, and in an alloy it also counts how the atoms share the space.", "Our own script averages the atoms' charges, and gives any maximum of the density on a bond between two like atoms of a non-metal or metalloid to those atoms.", "Electrons between the atoms, as in an electride, count as an atom's unless the density has a maximum there."], "caution": "The crystal's structure or ground state is in some doubt; see the notes after the results.", "values": {"mean_charges_e": {"Sr": 1.34, "N": -2.01}, "charges_of_unlike_sites_e": {"N1": -2.05, "N2": -2.02, "N3": -1.98}, "mean_basin_volumes_Å3": {"Sr": 22.5, "N": 26.0}}, "structure": {"cell": {"a": 6.622, "c": 18.857}, "sites": [["Sr", "18f", 0.0124, 0.3084, 0.0954], ["N", "3a", 0, 0, 0], ["N", "3b", 0, 0, 0.5], ["N", "6c", 0, 0, 0.1885]], "relaxed_in": "r²SCAN", "starting_structure": "a calculated one from the Alexandria database"}, "ground_state": {"method": "r²SCAN", "program": "our DFT code", "energy_above_hull_meV_per_atom": 49, "magnetic_order": "none"}, "notes_on_the_results": {"notes": ["The remaining notes are on the crystal's structure and ground state.", "Another structure of this formula, one from the Materials Project in space group Ia-3, lies 29 meV per atom below the crystal.", "The ground state's bands, in r²SCAN, touch or overlap only slightly, and that functional can close a real gap."]}, "run_times": {"this_property": ["Our DFT code, r²SCAN single point with Bader charges (10 atoms, 432 k-points): 8 s on 16 vCPUs (AMD EPYC)."]}}